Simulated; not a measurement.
{"formula": "BaPt2S3", "space_group": "P4_12_12", "property": "relaxed structure and formation energy", "method": {"name": "r²SCAN", "program": "our DFT code", "known_error": "On compounds other than oxides and halides in our tests, it missed measured formation enthalpies by 0.06 eV per atom and volumes by 1.6% on average. Its competing phases and elements may have used any of our builds. Put on one zero, their energies agreed within 0.13 meV per atom in nine of ten, but about one magnetic run in fifty ended in another state."}, "notes": ["A learned potential took the relaxation's first steps, and DFT finished it. No distortion of lower symmetry was looked for, except any that an order of spins or orbitals brings, so the crystal may be unstable against one.", "The values with spin–orbit coupling rest on a further run, with no atom moved. All the others leave it out. In our tests on six compounds, our DFT code and VASP differed by 0.01 eV per atom on average in the coupling's effect on the formation energy.", "The hull is built from a list of measured and predicted phases of these elements, in the same method. Most of those were relaxed by a learned potential and then loosely by DFT, which in a few left the potential's cell as it was.", "In our tests the cohesive energies of 22 transition metals missed by 0.4 eV per atom on average, and a compound carries its elements' errors in proportion.", "A label such as Ba1 counts that element's sites, in the structure's order.", "The formation energy is relative to bcc Ba, fcc Pt and orthorhombic S₈.", "The relaxed crystal is itself among the listed phases, one from the Materials Project.", "The gap in r²SCAN is typically 20 to 30% too narrow, by our tests."], "values": {"formation_energy_eV_per_atom": -1.177, "energy_above_hull_meV_per_atom": 0, "cohesive_energy_eV_per_atom": 4.89, "band_gap_eV": 1.57, "gap_is_direct": false, "least_direct_gap_eV": 1.66, "density_g_per_cm3": 7.6, "volume_Å3_per_atom": 22.72, "magnetic_order": "none", "formation_energy_with_spin_orbit_eV_per_atom": -1.156, "band_gap_with_spin_orbit_eV": 1.54, "least_direct_gap_with_spin_orbit_eV": 1.62, "dimensions_of_bonding": 3, "is_polar": false, "nearest_neighbours_Å": {"Pt–S": 2.32, "Ba–S": 3.08}, "neighbours": {"Ba1": "7 S at 3.16 to 3.43 Å and 2 Pt at 3.35 Å", "Ba2": "7 S at 3.08 to 3.53 Å and 2 Pt at 3.29 and 3.37 Å [distorted BaS₇ pentagonal bipyramid]", "Pt1, Pt2, Pt3 and Pt4": "4 S at 2.32 to 2.38 Å [PtS₄ square, angles 81 to 97°]", "S1 and S3": "2 Pt at 2.34 to 2.36 Å (107 to 123° apart) and 3 Ba at 3.08 to 3.34 Å", "S2 and S4": "3 Pt at 2.32 to 2.34 Å and 2 Ba at 3.16 to 3.53 Å", "S5": "3 Pt (1 at 2.34, 1 at 2.37 and 1 at 2.38 Å) and 2 Ba at 3.37 and 3.43 Å"}, "shortest_distances_of_other_pairs_Å": {"Pt–Pt": 3.44}, "lowest_mixture_of_other_formulas": [{"formula": "PtS", "space_group": "P4_2/mmc", "share_of_atoms": 0.667, "formation_energy_eV_per_atom": -0.546, "structure_is_from": "the Materials Project"}, {"formula": "BaS", "space_group": "Fm-3m", "share_of_atoms": 0.333, "formation_energy_eV_per_atom": -2.428, "structure_is_from": "the Materials Project"}], "energy_above_that_mixture_meV_per_atom": -4}, "structure": {"cell": {"a": 11.127, "c": 13.214}, "sites": [["Ba", "4a", 0.1057, 0.1057, 0], ["Ba", "8b", 0.1015, 0.6777, 0.9983], ["Pt", "4a", 0.3865, 0.3865, 0], ["Pt", "4a", 0.6108, 0.6108, 0], ["Pt", "8b", 0.0399, 0.3652, 0.1164], ["Pt", "8b", 0.1426, 0.2309, 0.3679], ["S", "4a", 0.9018, 0.9018, 0], ["S", "8b", 0.0946, 0.0984, 0.761], ["S", "8b", 0.105, 0.6756, 0.2314], ["S", "8b", 0.1118, 0.6801, 0.731], ["S", "8b", 0.1141, 0.6786, 0.4978]], "relaxed_in": "r²SCAN", "before_relaxation": {"source": "a calculated one from the Materials Project", "space_group": "P4_12_12", "cell": {"a": 11.146, "c": 13.251}, "sites": [["Ba", "4a", 0.1056, 0.1056, 0], ["Ba", "8b", 0.1016, 0.6778, 0.9993], ["Pt", "4a", 0.3865, 0.3865, 0], ["Pt", "4a", 0.6111, 0.6111, 0], ["Pt", "8b", 0.0396, 0.3656, 0.1172], ["Pt", "8b", 0.1422, 0.2306, 0.3681], ["S", "4a", 0.9016, 0.9016, 0], ["S", "8b", 0.0945, 0.0979, 0.7607], ["S", "8b", 0.105, 0.6758, 0.2327], ["S", "8b", 0.1123, 0.6803, 0.7308], ["S", "8b", 0.1142, 0.6776, 0.4986]]}}, "notes_on_the_results": {"notes": ["Through its 7 S, each Ba shares edges with 4 Ba and 3 Pt, and corners with 2 Ba and 12 Pt. Through its 4 S, each Pt shares edges with 0 to 3 Ba and 1 Pt, and corners with 4 to 8 Ba and 4 to 6 Pt (Pt–S–Pt 97 to 126°).", "Another structure of this formula, a measured one (COD 1530109) in space group P4_12_12 too, lies 4 meV per atom above the crystal, which counts as a tie, and its volume is about 6% larger.", "No moments survive from a start with parallel spins.", "The band gap is indirect, from R to Γ. The least direct gap lies at Γ."]}, "run_times": {"relaxation_and_ground_state": ["The learned potential PET-MAD, first guess at the structure, which DFT may not use (72 atoms): 21 s on 4 vCPUs (AMD EPYC).", "Our DFT code, r²SCAN single point, 2 runs (72 atoms): 35 s (8 k-points, spin-polarised) and 36 s (36 k-points) on 16 vCPUs (AMD EPYC).", "Our DFT code, r²SCAN single point (72 atoms, 4 k-points): 54 s on 4 vCPUs (Intel Xeon).", "Our DFT code, r²SCAN relaxation (72 atoms, 8 k-points, 5 steps): 19 s on 16 vCPUs (AMD EPYC).", "Our DFT code, r²SCAN single point with band energies, 2 runs (72 atoms, 8 k-points): 45 s (bands at 14 k-points) and 76 s (bands at 22 k-points) on 16 vCPUs (AMD EPYC).", "Our DFT code, r²SCAN+SOC single point with band energies (72 atoms, 4 k-points, bands at 8 k-points): 1.9 min on 16 vCPUs (AMD EPYC).", "Together these used 91 vCPU-minutes."]}}